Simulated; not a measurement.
{"formula": "FeAgAl2", "space_group": "P4/mmm", "property": "plasma frequency and Fermi velocity", "method": {"name": "r²SCAN", "program": "The DFT code and BoltzTraP2 26.3.1", "known_error": "In our tests on 28 metals, its plasma frequencies missed the measured ones by 13% in the median and were mostly too high, most of all in the magnets Fe and FeSn, at 1.7 and 2.6 times the measured."}, "notes": ["BoltzTraP2 interpolated the bands from 168 irreducible k-points. The sums over the Fermi surface are at 300 K, without spin–orbit coupling. The plasma frequency is Drude's, unscreened. All electrons are taken to have one mean free path λ, which isn't calculated. Correlations that make electrons heavier are left out.", "These are the figures of the magnetic order that is given, and can change much with that order.", "The remaining notes are on the crystal's structure and ground state.", "r²SCAN puts the magnetic metals Cr, Fe and Co too low in energy beside many of their compounds, so one that has been made can seem unstable, most of all where that element is among its competing phases.", "r²SCAN can give a metal moments that are too large, or that the real one lacks, and can choose the wrong order."], "values": {"plasma_frequency_eV": 4.76, "rms_fermi_velocity_1e5_m_per_s": 6.39, "resistivity_times_mean_free_path_1e-16_ohm_m2": 14.6, "lowest_plasma_frequency_eV": 3.53, "highest_plasma_frequency_eV": 5.27, "resistivity_times_mean_free_path_along_best_axis_1e-16_ohm_m2": 12.2, "resistivity_times_mean_free_path_along_worst_axis_1e-16_ohm_m2": 23.9}, "structure": {"cell": {"a": 2.963, "c": 6.375}, "sites": [["Fe", "1a", 0, 0, 0], ["Ag", "1b", 0, 0, 0.5], ["Al", "2h", 0.5, 0.5, 0.211]], "relaxed_in": "r²SCAN", "starting_structure": "a calculated one from the Alexandria database"}, "ground_state": {"method": "r²SCAN", "program": "dft", "energy_above_hull_meV_per_atom": 41, "magnetic_order": "antiferromagnetic"}, "notes_on_the_results": {"notes": ["The plasma frequency is 5.27 eV in the ab plane and 3.53 along c, with a root mean square of 4.76. On their own k-mesh, these sums have 0.30 states per eV and atom at the Fermi level.", "The resistivity times λ is 12.2 × 10⁻¹⁶ Ω m² in the ab plane and 23.9 along c, with a harmonic mean of 14.6."]}, "run_times": {"this_property": ["r²SCAN single point with band energies, 3 runs (8 atoms, 810 k-points, spin-polarised): from 9 s (bands at 75 k-points) to 11 s (bands at 320 k-points) on 16 vCPUs (AMD EPYC), summing to 30 s.", "BoltzTraP2, band interpolation and Boltzmann transport, 2 runs (8 atoms, 8 bands): 11 s (168 irreducible k-points) and 12 s (75 irreducible k-points) on 4 vCPUs (Intel Xeon).", "Together these used 9.5 vCPU-minutes."]}}